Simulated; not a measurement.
{"formula": "VBO4", "space_group": "P-1", "property": "relaxed structure and formation energy", "method": {"name": "r²SCAN", "program": "dft", "known_error": "On oxides and halides in our tests, it missed measured formation enthalpies by 0.07 eV per atom and volumes by 1% on average. Its competing phases and elements may have used any of our builds. Put on one zero, their energies agreed within 0.13 meV per atom in nine of ten, but about one magnetic run in fifty ended in another state."}, "notes": ["DFT took every step of the relaxation. No distortion of lower symmetry was looked for, except any that an order of spins or orbitals brings, so the crystal may be unstable against one.", "The hull is built from a list of measured and predicted phases of these elements, in the same method. Most of those were relaxed by a learned potential and then loosely by DFT, which in a few left the potential's cell as it was.", "In our tests the cohesive energies of 22 transition metals missed by 0.4 eV per atom on average, and a compound carries its elements' errors in proportion.", "A label such as V1 counts that element's sites, in the structure's order.", "The formation energy is relative to bcc V, α-rhombohedral B and O₂ molecules.", "The relaxed crystal is itself among the listed phases, one from the Materials Project.", "In our tests on thirteen oxides of pentavalent V, the gap in r²SCAN was from 13% narrower than the measured one to 30% wider, and more often wider."], "caution": "Some of these results are doubtful; see the notes after them.", "values": {"formation_energy_eV_per_atom": -2.458, "energy_above_hull_meV_per_atom": 47, "cohesive_energy_eV_per_atom": 6.16, "band_gap_eV": 2.97, "gap_is_direct": false, "least_direct_gap_eV": 3.01, "density_g_per_cm3": 2.94, "volume_Å3_per_atom": 11.84, "magnetic_order": "none", "dimensions_of_bonding": 3, "is_polar": false, "nearest_neighbours_Å": {"B–O": 1.44, "V–O": 1.69}, "neighbours": {"V1, V2 and V3": "4 O at 1.69 to 1.75 Å [VO₄ tetrahedron, angles 102 to 116°]", "B1, B2 and B3": "4 O at 1.44 to 1.50 Å", "O1, O2, O3, O4, O5, O6, O7, O8, O9, O10, O11 and O12": "1 B at 1.44 to 1.50 Å and 1 V at 1.69 to 1.75 Å (B–O–V 123 to 171°)"}, "shortest_distances_of_other_pairs_Å": {"V–V": 3.83}, "lowest_mixture_of_other_formulas": [{"formula": "V2O5", "space_group": "P4/n", "share_of_atoms": 0.583, "formation_energy_eV_per_atom": -2.478, "structure_is_from": "our own calculations"}, {"formula": "B2O3", "space_group": "P3_121", "share_of_atoms": 0.417, "formation_energy_eV_per_atom": -2.544, "structure_is_from": "the Materials Project"}], "energy_above_that_mixture_meV_per_atom": 47}, "structure": {"cell": {"a": 7.875, "b": 8.218, "c": 7.892, "alpha": 106.54, "beta": 93.33, "gamma": 116.9}, "sites": [["V", "2i", 0.0035, 0.2659, 0.1503], ["V", "2i", 0.3086, 0.4009, 0.6875], ["V", "2i", 0.4312, 0.0336, 0.2805], ["B", "2i", 0.0041, 0.9333, 0.2425], ["B", "2i", 0.3167, 0.6032, 0.4261], ["B", "2i", 0.3925, 0.746, 0.9594], ["O", "2i", 0.0089, 0.1193, 0.2646], ["O", "2i", 0.0614, 0.1878, 0.9512], ["O", "2i", 0.1315, 0.1701, 0.6603], ["O", "2i", 0.1597, 0.5118, 0.267], ["O", "2i", 0.2003, 0.9697, 0.3115], ["O", "2i", 0.2236, 0.766, 0.9026], ["O", "2i", 0.2392, 0.4975, 0.5521], ["O", "2i", 0.3872, 0.8114, 0.5221], ["O", "2i", 0.3438, 0.5446, 0.9074], ["O", "2i", 0.4589, 0.1648, 0.1435], ["O", "2i", 0.4672, 0.8466, 0.1535], ["O", "2i", 0.481, 0.5825, 0.367]], "relaxed_in": "r²SCAN", "before_relaxation": {"source": "a calculated one from the Materials Project", "space_group": "P-1", "cell": {"a": 7.602, "b": 7.833, "c": 8.666, "alpha": 107.52, "beta": 96.18, "gamma": 112.86}, "sites": [["V", "2i", 0.005, 0.2821, 0.1522], ["V", "2i", 0.3184, 0.3631, 0.6649], ["V", "2i", 0.4515, 0.0085, 0.2557], ["B", "2i", 0.0131, 0.9051, 0.2192], ["B", "2i", 0.3164, 0.6346, 0.4528], ["B", "2i", 0.4224, 0.7347, 0.9369], ["O", "2i", 0.0176, 0.0995, 0.2217], ["O", "2i", 0.0616, 0.24, 0.9578], ["O", "2i", 0.1112, 0.1673, 0.6751], ["O", "2i", 0.1518, 0.5268, 0.3019], ["O", "2i", 0.2167, 0.9387, 0.2907], ["O", "2i", 0.2287, 0.732, 0.8842], ["O", "2i", 0.2963, 0.4932, 0.5395], ["O", "2i", 0.3334, 0.8226, 0.5767], ["O", "2i", 0.4118, 0.5362, 0.8683], ["O", "2i", 0.4339, 0.1396, 0.1325], ["O", "2i", 0.4903, 0.8159, 0.1189], ["O", "2i", 0.4996, 0.7048, 0.396]]}}, "notes_on_the_results": {"notes": ["The crystal's relaxation moved far from the starting structure.", "Through its 4 O, each V shares corners with 4 B. Through its 4 O, each B shares corners with 4 V.", "Started from a learned potential's guess instead, DFT ends with 26 of the 36 atoms over 0.15 Å from the places that are given, by up to 0.62 Å for O, in a cell that is strained by up to 8%. That is 80 meV higher for all 36 atoms together.", "Another structure of this formula, one from the Materials Project in space group I-4, lies 30 meV per atom below the crystal. That structure has a formation energy of −2.488 eV per atom and 14.0 Å³ per atom, and is listed with 6 atoms in its primitive cell. On its own mesh of k-points, that structure's gap is 3.3 eV in r²SCAN.", "The V₂O₅ in the mixture lies 12 meV per atom below a measured form, which is in space group Pmmn (COD 2020756).", "No moments survive from a start with parallel spins.", "The band gap is indirect, from Γ to the zone-boundary point k = (0, 0.5, −0.5). The least direct gap lies at the zone-boundary point k = (0, 0.5, −0.5). Here k is in the reciprocal axes of the conventional cell."]}, "run_times": {"relaxation_and_ground_state": ["The learned potential PET-OMat, first guess at the structure, which DFT may not use (36 atoms): 14 s on 4 vCPUs (AMD EPYC).", "r²SCAN single point, 4 runs (36 atoms): from 8 s (3×3×3 k-mesh, spin-polarised) to 31 s (100 k-points) on 16 vCPUs, summing to 87 s.", "r²SCAN relaxation, 4 runs (36 atoms): from 8 s (18 k-points, 2 steps) to 26 s (3×3×3 k-mesh, 7 steps) on 16 vCPUs (Intel Xeon), summing to 72 s.", "r²SCAN single point with band energies, 2 runs (36 atoms, 3×3×3 k-mesh): 10 s (bands at 30 k-points) and 15 s (bands at 124 k-points) on 16 vCPUs (AMD EPYC).", "Together these used 50 vCPU-minutes."]}}